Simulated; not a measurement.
{"formula": "La3TaO7", "space_group": "Cmcm", "property": "core-level shift in X-ray photoemission", "of": {"line": "O 1s", "reference": "IrO₂, in space group 136"}, "method": {"name": "r²SCAN without spin–orbit coupling, with a core electron taken out of one atom in a supercell of 88 atoms, and the valence electrons relaxed (ΔSCF). Our own script subtracts the reference crystal's result", "program": "VASP 6.6.1, with our DFT code and pydefect 0.10.1 for a charged supercell's images", "known_error": "In our tests on 16 lines of oxides with a gap, 11 shifts were 0.4 to 1.5 eV above the measured ones, by 1.1 on average, and the others, which were Ti's and those of the narrow-gap Bi₂O₂Se, were up to 0.8 below them."}, "notes": ["The hole leaves the supercell charged. The screening part includes a correction of +0.42 eV for its periodic images, with the electrons' permittivity of 4.4 to 4.5 that our DFT code gives in r²SCAN.", "Counted from the valence band's top, as the known error's measurements of such crystals are too, a shift tells as much of that top as of the atom's charge. Counted from the Fermi level, as most spectra are, the line would lie higher by up to that top's real distance from the conduction band. The top is r²SCAN's, whose error differs between kinds of state, so a small shift between two crystals with unlike tops may be the functional's.", "The sites of O are numbered as the structure lists them, and a value without a site is the mean over its atoms.", "A positive shift is a higher binding energy than the reference's. The initial-state part is from the level's depth in the ground state, and the screening part is positive where the hole is screened less well than in the reference. Satellites, vibrations and surfaces are left out.", "The level's depth is from the crystal's own cell, and the screening part from two runs of the supercell with the same settings, with the hole and without. There the hole's atom is a species of its own, and the others may have softer PAW files.", "The reference was calculated at its measured structure.", "The remaining notes are on the crystal's structure and ground state.", "In a wide-gap oxide of Ti, V, Nb, Ta, Mo or W, the gap in r²SCAN is typically 0 to 15% below the measured edge of absorption, by our tests."], "values": {"binding_energy_from_the_valence_band_top_eV": 527.62, "binding_energy_shift_eV": -2.38, "initial_state_part_eV": -3.72, "screening_part_eV": 1.34, "binding_energy_from_the_valence_band_top_by_site_eV": {"O1": 528.35, "O2": 527.3, "O3": 527.59}, "binding_energy_shift_by_site_eV": {"O1": -1.65, "O2": -2.7, "O3": -2.41}, "initial_state_part_by_site_eV": {"O1": -3.1, "O2": -4.04, "O3": -3.72}, "screening_part_by_site_eV": {"O1": 1.45, "O2": 1.34, "O3": 1.31}, "counted_from": "the valence band's top", "reference_counted_from": "the Fermi level"}, "structure": {"cell": {"a": 11.198, "b": 7.58, "c": 7.778}, "sites": [["La", "4a", 0, 0, 0], ["La", "8g", 0.227, 0.2982, 0.25], ["Ta", "4b", 0, 0.5, 0], ["O", "4c", 0, 0.4375, 0.25], ["O", "8g", 0.1301, 0.0246, 0.25], ["O", "16h", 0.1242, 0.315, 0.533]], "relaxed_in": "r²SCAN", "starting_structure": "a calculated one from the Materials Project"}, "ground_state": {"method": "r²SCAN", "program": "our DFT code", "energy_above_hull_meV_per_atom": 0, "magnetic_order": "none"}, "run_times": {"this_property": ["Our DFT code, r²SCAN DFPT permittivity and Born charges with their ground state (22 atoms, 36 k-points, 36-point k-mesh for the density and further k-points of its own for the field's response): 22 s on 16 vCPUs (AMD EPYC).", "pydefect, image-charge correction: 2 s on 4 vCPUs (AMD EPYC).", "Its runs, timed or not, include those on its reference."]}}